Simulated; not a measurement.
{"formula": "TiAg4Zn5", "space_group": "P4/mmm", "property": "a calculation that gave no result", "of": {"calculation": "magnetocrystalline anisotropy", "settings": {"functional": "r2SCAN", "self-consistent": false}}, "method": {"name": "magnetocrystalline anisotropy, for the crystal as relaxed in r²SCAN", "program": "dft"}, "notes": ["The remaining notes are on the crystal's structure and ground state.", "r²SCAN can give a metal moments that are too large, or that the real one lacks, and can choose the wrong order."], "caution": "The crystal's structure or ground state is in some doubt; see the notes after the results.", "structure": {"cell": {"a": 2.898, "c": 18.485}, "sites": [["Ti", "1a", 0, 0, 0], ["Ag", "2g", 0, 0, 0.201], ["Ag", "2g", 0, 0, 0.4003], ["Zn", "1d", 0.5, 0.5, 0.5], ["Zn", "2h", 0.5, 0.5, 0.1013], ["Zn", "2h", 0.5, 0.5, 0.3003]], "relaxed_in": "r²SCAN", "starting_structure": "a calculated one from the Alexandria database"}, "ground_state": {"method": "r²SCAN", "program": "dft", "energy_above_hull_meV_per_atom": 40, "magnetic_order": "ferromagnetic", "kind_of_order_is_decided_in_this_method": false}, "notes_on_the_results": {"notes": ["The anisotropy is not settled, since the spins' response to spin–orbit coupling could not be solved.", "The remaining notes are on the crystal's structure and ground state.", "The magnetic order is undecided, since the lowest states are too close to rank with confidence."]}, "run_times": {"this_calculation": ["r²SCAN single point with force-theorem magnetic anisotropy, stopped by an error (10 atoms, 242 k-points, spin-polarised): 60 s on 16 vCPUs (AMD EPYC)."]}}